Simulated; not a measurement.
{"formula": "C3H10Cu2N14", "space_group": "P-1", "property": "refractive index and optical absorption", "method": {"name": "r²SCAN+rVV10 by independent particles, moved to HSE06's gap, without excitons, local fields, phonons or spin–orbit coupling", "program": "dft", "known_error": "We have no test on magnets, and in our tests on 54 other crystals with direct gaps over 1.2 eV, it missed the refractive index measured below the gap by 3% on average."}, "notes": ["The onsets share the error of HSE06's gap. In our tests on 44 magnetic insulators of 3d metals, HSE06 missed the measured gap, mostly an edge of absorption, by 0.7 eV on average, and was usually too wide.", "The remaining notes are on the crystal's structure and ground state.", "r²SCAN makes azides too stable beside N₂. So an azide can seem stable though the real one would release energy by giving off N₂.", "Without a U, the gap in r²SCAN+rVV10 of a compound with moments on an open d shell can be several times too narrow.", "r²SCAN+rVV10 can choose the wrong magnetic order, or give one to a crystal that really has none."], "caution": "Some of these results are doubtful; see the notes after them.", "structure": {"cell": {"a": 7.387, "b": 8.107, "c": 9.778, "alpha": 91.55, "beta": 92.94, "gamma": 98.61}, "sites": [["Cu", "2i", 0.1951, 0.4273, 0.4731], ["Cu", "2i", 0.22, 0.7188, 0.6847], ["C", "2i", 0.1185, 0.9838, 0.8461], ["C", "2i", 0.1853, 0.6461, 0.9748], ["C", "2i", 0.2902, 0.936, 0.9152], ["N", "2i", 0.1168, 0.6612, 0.4891], ["N", "2i", 0.1126, 0.9306, 0.6998], ["N", "2i", 0.1543, 0.4283, 0.2754], ["N", "2i", 0.1515, 0.7554, 0.3964], ["N", "2i", 0.1804, 0.8416, 0.3071], ["N", "2i", 0.2336, 0.3495, 0.2], ["N", "2i", 0.2577, 0.1991, 0.4818], ["N", "2i", 0.299, 0.4975, 0.6599], ["N", "2i", 0.3035, 0.2753, 0.1205], ["N", "2i", 0.2965, 0.7573, 0.8844], ["N", "2i", 0.3706, 0.4104, 0.738], ["N", "2i", 0.3937, 0.1663, 0.433], ["N", "2i", 0.4393, 0.3261, 0.8097], ["N", "2i", 0.4778, 0.8738, 0.6127], ["H", "2i", -0.0178, 0.9178, 0.6568], ["H", "2i", -0.0049, 0.9203, 0.8897], ["H", "2i", 0.0437, 0.6688, 0.9661], ["H", "2i", 0.1187, 0.1181, 0.8588], ["H", "2i", 0.19, 0.0182, 0.6452], ["H", "2i", 0.1897, 0.5167, 0.944], ["H", "2i", 0.2374, 0.6681, 0.0813], ["H", "2i", 0.2945, 0.9615, 0.0258], ["H", "2i", 0.4103, 0.0081, 0.8734], ["H", "2i", 0.43, 0.7372, 0.8955]], "relaxed_in": "r²SCAN+rVV10", "starting_structure": "a measured one from the Crystallography Open Database"}, "values": {"refractive_index_at_long_wavelengths": 1.9, "electronic_permittivity": 3.61, "refractive_index_at_589_nm": 2.0, "refractive_index_at_589_nm_by_polarisation": {"at 48° from a": 1.67, "at 19° from c": 2.09, "at 42° from a": 2.19}, "birefringence_at_long_wavelengths": 0.42, "birefringence_at_589_nm": 0.518, "abbe_number": null, "onset_of_direct_absorption_at_1_per_μm_eV": 2.63, "onset_above_band_gap_eV": 0.06, "onset_of_direct_absorption_at_10_per_μm_eV": 3.03, "direct_absorption_at_589_nm_per_μm": 0, "efficiency_of_an_ideal_solar_cell_0.5_μm_thick_by_direct_absorption_percent": 7.6}, "ground_state": {"method": "r²SCAN+rVV10", "program": "dft", "energy_above_hull_meV_per_atom": 357, "magnetic_order": "antiferromagnetic"}, "notes_on_the_results": {"notes": ["Every transition is moved up by 1.54 eV, which makes the least direct gap 2.57 eV, as in HSE06. That is also its band gap.", "The transition across r²SCAN+rVV10's least direct gap is forbidden or nearly so: its Kane energy 2|p|²/m is under 0.01 eV. The first transition at that point whose mean Kane energy is 1 eV or more lies 2.68 eV higher.", "Some polarisation reaches 1 per μm at 2.60 eV, and at 3.05 eV all of them do, a spread of 0.45 eV. The first polarisation lies nearly perpendicular to the ab plane and the last at 39° from b, 77° apart. In between, the strongest absorption falls back to 0.00 per μm, at 2.77 eV.", "Up to 10 eV, the mean ε₂, smoothed by 0.1 eV, has 6 peaks, of which the lowest in energy and the most prominent are 1.5 at 3.1 eV, 2.0 at 3.9 eV, 2.0 at 5.3 eV and 6.0 at 7.3 eV.", "The mean index rises by 0.1276 from 656 to 486 nm, for an Abbe number of 7.8, which doesn't count, since the crystal absorbs at or near those wavelengths.", "Sunlight (AM1.5G) offers 5.4 mA/cm² above the band gap of 2.57 eV, of which a film 500 nm thick on a mirror, with no reflection at its front, absorbs 3.7. With only the radiative loss of a perfect absorber with that gap, a film's efficiency would be 7.6%. That is as uncertain as the absorption near the edge.", "The shift exceeds the gap that it corrects, so the strength of the absorption near the edge is uncertain. Where that absorption is strong, the index is uncertain too, even at long wavelengths. In a magnet one shift for all transitions is crude, and those within an ion's own shell, which colour many such crystals, are missing. Local fields would lower the index and the absorption most for light polarised perpendicular to its chains.", "The remaining notes are on the crystal's structure and ground state.", "Its volume ends 6% smaller than in the measured structure from which it began. The calculation leaves out thermal and zero-point expansion."]}, "run_times": {"this_property": ["HSE06 single point with band energies (116 atoms, 6 k-points, bands at 2 k-points, spin-polarised): 2.2 min on 32 vCPUs (AMD EPYC).", "r²SCAN+rVV10 single point with independent-particle optics (116 atoms, 48 k-points, 24-point k-mesh for the optics, 539 bands, k·p interpolation between the k-points, spin-polarised): 5.0 min on 16 vCPUs (AMD EPYC).", "r²SCAN+rVV10 single point with independent-particle optics (116 atoms, 48 k-points, 1 k-point for the optics, 138 empty bands, spin-polarised): 7.2 min on 16 vCPUs (AMD EPYC).", "Together these used 4.4 vCPU-hours."]}}